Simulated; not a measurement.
{"formula": "LuPd5As", "space_group": "P4/mmm", "property": "electric field gradients and quadrupole couplings", "method": {"name": "r²SCAN", "program": "dft", "known_error": "In our tests on 74 crystals, 83 quadrupole couplings of various elements lay typically 10% from the measured ones, and within 25% four times in five, though small ones can be far off."}, "notes": ["The gradients are for atoms at rest. Vzz is the tensor's principal value of largest size. A coupling is the size of eQVzz/h, for the isotope's tabulated quadrupole moment Q (Stone, IAEA, INDC(NDS)-0833, 2021). A site's number counts its element's sites in the structure's order.", "Spin–orbit coupling is left out, which can move the gradients at and beside Lu. In our tests it moved some heavy elements' by next to nothing, and Bi's in Bi₂Se₃ by over half."], "caution": "Some of these results are doubtful; see the notes after them.", "values": {"sites": {"Lu": {"Vzz_1e21_V_per_m2": -0.54, "asymmetry": 0.0, "isotope": "175Lu", "quadrupole_coupling_size_MHz": 45.9, "highest_NQR_line_MHz": 9.84}, "Pd1": {"Vzz_1e21_V_per_m2": null}, "Pd2": {"Vzz_1e21_V_per_m2": null}, "As": {"Vzz_1e21_V_per_m2": 3.07, "asymmetry": 0.0, "Vzz_axis": "along c", "isotope": "75As", "quadrupole_coupling_size_MHz": 23.1, "highest_NQR_line_MHz": 11.5}}}, "structure": {"cell": {"a": 4.048, "c": 7.067}, "sites": [["Lu", "1a", 0, 0, 0], ["Pd", "1c", 0.5, 0.5, 0], ["Pd", "4i", 0, 0.5, 0.2893], ["As", "1d", 0.5, 0.5, 0.5]], "relaxed_in": "r²SCAN", "starting_structure": "a calculated one from the Alexandria database"}, "ground_state": {"method": "r²SCAN", "program": "dft", "energy_above_hull_meV_per_atom": 0, "magnetic_order": "none"}, "notes_on_the_results": {"notes": ["In 10²¹ V/m², Vzz comes out as −7.64 (asymmetry 0.00) at Pd1 and +1.83 (asymmetry 0.93) at Pd2. That isn't given as a value, since it's what is left of large parts that cancel, on which our codes have disagreed.", "By Löwdin's projections, As's p orbital along the axis of Vzz holds 1.16 electrons, and the two across it 1.20 each on average. These counts move charge from anions to cations, so they compare only between sites with like neighbours, and to about 0.03 electron. In our tests an imbalance of under 0.2 electron followed the gradient poorly.", "At Lu, a coarser mesh of k-points may change the gradient by up to a quarter, or by 0.04 × 10²¹ V/m² where it is small.", "Where the asymmetry is near 1, Vzz's sign and axis say little."]}, "run_times": {"this_property": ["r²SCAN single point with electric field gradients (7 atoms, 3,136 k-points): 93 s on 16 vCPUs (Intel Xeon).", "r²SCAN single point with electric field gradients (7 atoms, 1,536 k-points): 40 s on 4 vCPUs (Intel Xeon).", "r²SCAN single point (7 atoms, 720 k-points): 25 s on 4 vCPUs (Intel Xeon).", "Together these used 29 vCPU-minutes."]}}